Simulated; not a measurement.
{"formula": "Sr2GaSbO6", "space_group": "I4/m", "property": "point defect", "of": {"defect": "Sb on Ga's site"}, "method": {"name": "HSE06 supercell at one k-point, with the atoms held where r²SCAN left them after a search in PBEsol, and corrected for its size", "program": "VASP 6.6.1, with our DFT code for the band gap and the permittivities, and pydefect 0.10.1 for the correction", "known_error": "This sort of defect wasn't checked systematically, but donors' levels deeper than 0.1 eV were 0.3 eV from measured ones on average, and anion vacancies' 0.5 eV."}, "notes": ["Charges from +2 to 0 were calculated, in a supercell of 60 atoms whose images lie 9.6 Å apart. There, at one mean-value k-point, away from Γ, VASP relaxed eight defect structures with PBEsol, and then, with r²SCAN, the best at each charge that the defect held. A relaxation stops, often at its first step in the second functional, once it is predicted to gain under 4 meV more in the first or 8 meV in the second, and that gain is counted. One that runs out of steps may have up to 50 meV left. The size correction (after Kumagai and Oba) uses a static permittivity of 17.3 to 17.6 by axis.", "VASP then ran HSE06 on three of the defect's structures and on the perfect cell, with the atoms held. Those are the states that were stable in r²SCAN or might become so, and the hybrid hasn't tested any other charge. The valence-band top is the perfect cell's highest level, moved by r²SCAN's step from its k-point to the true top, and the gap of 3.2 eV is HSE06's by our DFT code. These values leave out spin–orbit coupling, which hardly changes the ground state's gap.", "Only the nearest neighbours are listed, so longer bonds may be left out.", "The remaining notes are on the crystal's structure and ground state.", "The gap in r²SCAN is typically 20 to 30% too narrow, by our tests."], "caution": "Some of these results are doubtful; see the notes after them.", "values": {"host_band_gap_eV": 3.23, "stable_charges": [2, 1, 0], "further_charges_may_be_stable": true, "transition_levels": [{"charges": "+2/+1", "above_valence_band_eV": 3.18, "below_conduction_band_eV": 0.05, "kind": "shallow donor"}, {"charges": "+1/0", "above_valence_band_eV": 3.22, "below_conduction_band_eV": 0.01, "kind": "shallow donor"}]}, "structure": {"cell": {"a": 5.535, "c": 7.961}, "sites": [["Sr", "4d", 0, 0.5, 0.25], ["Ga", "2a", 0, 0, 0], ["Sb", "2b", 0, 0, 0.5], ["O", "4e", 0, 0, 0.2513], ["O", "8h", 0.2151, 0.2847, 0]], "relaxed_in": "r²SCAN", "starting_structure": "a calculated one from the Materials Project"}, "ground_state": {"method": "r²SCAN", "program": "our DFT code", "energy_above_hull_meV_per_atom": 0, "magnetic_order": "none"}, "notes_on_the_results": {"notes": ["As the Fermi level rises through the gap, the defect's charge goes from +2 to +1, then 0. (+2/+1) is shallow: no deeper state of its electron was found, and a hydrogen-like model with a calculated band mass of 0.3 free-electron masses binds it by roughly 0.053 eV. (+1/0) is shallow: no deeper state of its electron was found, and a hydrogen-like model with a calculated band mass of 0.3 free-electron masses binds it by roughly 0.013 eV. No negative state was found to be stable in the gap.", "Counting from the valence-band top, the study from r²SCAN's energies, in the same gap, has (+2/+1) shallow, about 0.053 eV from the conduction-band bottom by a hydrogen-like model; (+1/0) shallow, about 0.013 eV from the conduction-band bottom by a hydrogen-like model.", "At a charge of +2, it has 6 O at 1.96 Å, where Ga had 6 O at 1.98 to 2.00 Å.", "No run was made at a negative charge, since the search stops where PBEsol shows no level of the defect's own for more electrons, so such a state isn't ruled out.", "A shallow level's depth isn't the hybrid's own, since the model takes its mass and permittivity from the study in r²SCAN. HSE06 often makes so wide a gap too narrow, by a few tenths of an eV or, in the widest, by over 2 eV, so levels may lie further from one edge or both than is given, and one just inside the true gap may be missed."]}, "run_times": {"this_property": ["Our DFT code, HSE06 single point with band energies (10 atoms, 4×4×4 k-mesh, bands at 2 k-points): 12 s on 16 vCPUs (AMD EPYC).", "Our DFT code, r²SCAN single point with band energies (10 atoms, 6×6×6 k-mesh, bands at 4 k-points): 12 s on 4 vCPUs (Intel Xeon Platinum 8259CL).", "Our DFT code, r²SCAN DFPT Γ-point phonons, permittivity and Born charges with their ground state (10 atoms, 5×5×5 k-mesh, further k-points of its own for the field's response): 45 s on 4 vCPUs (AMD EPYC 9R45).", "pydefect, finite-size charge corrections, 8 runs: 2 to 4 s each on 4 vCPUs (AMD EPYC), summing to 22 s.", "Its runs, timed or not, include those on the perfect crystal, and the semilocal search for the defect's structures."]}}